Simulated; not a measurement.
{"formula": "Ir5GaAl4", "space_group": "P4/mmm", "property": "Bader charges", "method": {"name": "r²SCAN, with Bader's analysis of the density", "program": "our DFT code", "known_error": "In our tests on over 100 crystals, our DFT code's and VASP's mean charges of an element differed by 0.01 e in the median, and by about 0.3 e at most, in perchlorates, where our DFT code's match a calculation with all the electrons."}, "notes": ["Sites are numbered by element in the order of the structure's list, and are given only where an element's atoms differ by 0.05 e or more.", "A Bader charge is not an oxidation state: in a salt it's usually smaller, and in an alloy it also counts how the atoms share the space.", "Our own script averages the atoms' charges, and gives any maximum of the density on a bond between two like atoms of a non-metal or metalloid to those atoms.", "Electrons between the atoms, as in an electride, count as an atom's unless the density has a maximum there.", "The values leave out spin–orbit coupling."], "structure": {"cell": {"a": 2.999, "c": 15.003}, "sites": [["Ir", "1a", 0, 0, 0], ["Ir", "2g", 0, 0, 0.1993], ["Ir", "2g", 0, 0, 0.3986], ["Ga", "1d", 0.5, 0.5, 0.5], ["Al", "2h", 0.5, 0.5, 0.0997], ["Al", "2h", 0.5, 0.5, 0.2989]], "relaxed_in": "r²SCAN", "starting_structure": "a calculated one from the Alexandria database"}, "values": {"mean_charges_e": {"Ir": -2.01, "Ga": 0.9, "Al": 2.29}, "charges_of_unlike_sites_e": {"Ir1": -2.29, "Ir2": -2.29, "Ir3": -1.6}, "mean_basin_volumes_Å3": {"Ir": 21.8, "Ga": 9.6, "Al": 4.1}}, "ground_state": {"method": "r²SCAN", "program": "our DFT code", "energy_above_hull_meV_per_atom": 5, "magnetic_order": "none"}, "run_times": {"this_property": ["Our DFT code, r²SCAN single point with Bader charges (10 atoms, 676 k-points): 27 s on 4 vCPUs (AMD EPYC)."]}}